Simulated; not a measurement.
{"formula": "Ba2Y0.5Tm0.5RuO6", "space_group": "Fm-3m", "property": "random alloy", "of": {"alloy": "Ba2Y1-xTmxRuO6", "x": 0.5}, "method": {"name": "r²SCAN on a special quasirandom cell of 120 atoms, at 0 K and without the entropy of mixing; the gap is HSE06's without spin–orbit coupling, from that cell's highest filled level to its lowest empty one", "program": "Our DFT code, and icet 4.0 for the arrangement", "known_error": "In our one test on a magnet of a 4d or 5d metal HSE06's gap was about 2 eV wider than the measured one, and in 44 magnetic insulators of 3d metals it missed by 0.7 eV on average."}, "notes": ["The gap is that of one small arrangement, whose outermost levels may lie on a few atoms, so it can differ in a larger cell.", "In our tests two codes' mixing energies differed by up to 1.3 meV per atom, which here would be 0.05 eV in the interaction parameter.", "Holding 4f in the core leaves false steps in volume: in our tests on insulators it was about 2% too large with Pr or Nd and 1 to 2% too small with Dy to Tm, against about 0.5% too large with La, Y or Lu. So the end members' difference in size, and the mixing energy that comes from it, can be far off where that difference is small.", "All these orders and moments are of the electrons outside the 4f shells of Tm, which are held in the core. Real 4f moments add to or oppose them, and can outweigh them.", "Without a U, r²SCAN's gap in a compound with moments on an open d shell can be several times too narrow, or missing.", "r²SCAN can choose the wrong magnetic order for an end member, or give one to a crystal that really has none.", "Spin–orbit coupling is left out, though it is strong on Ru, and can change or remove the moments, and with them the order and any gap.", "The cell has only 12 shared sites, so it is a rough stand-in for a random alloy.", "The distances are means over each shared site's 6 nearest atoms.", "Tm is calculated as trivalent, with its 4f electrons held in the core, so their moment and levels are left out. Its PAW file is pslibrary's, regenerated with an added f projector that was set by agreement with VASP."], "values": {"band_gap_eV": 2.19, "mixing_energy_meV_per_atom": 0.3, "interaction_parameter_eV_per_shared_site": 0.011, "formation_energy_eV_per_atom": -2.776, "net_spin_moment_without_4f_moments_μB_per_atom": 0.0, "mean_sizes_of_spin_moments_in_atomic_spheres_without_4f_moments_μB": {"Ru": 1.56, "O": 0.11}, "density_g_per_cm3": 6.93, "volume_Å3_per_atom": 14.39, "volume_above_vegards_law_percent": -0.1, "mean_nearest_neighbour_distances_Å": {"Y–O": 2.22, "Tm–O": 2.19}}, "structure": {"cell": {"a": 8.318}, "sites": [["Ba", "8c", 0.25, 0.25, 0.25], [{"Y": 0.5, "Tm": 0.5}, "4a", 0, 0, 0], ["Ru", "4b", 0.5, 0.5, 0.5], ["O", "24e", 0.2648, 0, 0]], "relaxed_in": "r²SCAN", "starting_structure": "one between the relaxed Ba2YRuO6 and Ba2TmRuO6, both begun in the structure of Ba2YRuO6, which is a measured one from the Crystallography Open Database"}, "ground_state": {"method": "r²SCAN", "program": "our DFT code", "energy_above_hull_meV_per_atom": 0}, "notes_on_the_results": {"notes": ["The cell's spins were started in the antiferromagnetic order that was found for Ba2YRuO6. No other start was tried, so a lower state may exist, and a real alloy's spins may be disordered. The mixing energy is taken from each end member's own lowest state, which for Ba2TmRuO6 is antiferromagnetic.", "The structure is the supercell's average, in Ba2YRuO6's symmetry, and the atoms lie up to 0.02 Å from its sites. A learned potential took the relaxation's first steps, and DFT finished it.", "The formation energy is relative to bcc Ba, hcp Tm (taken without spin, though weak 5d moments would lower that metal by about 25 meV per atom in r²SCAN with 4f frozen), hcp Y (ferromagnetic in r²SCAN, unlike the real metal; the moments lower that metal by about 40 meV per Y atom), hcp Ru and O₂ molecules.", "Holding 4f in the core leaves false steps in formation energy from one lanthanide to the next. In our tests against measurement, and relative to La₂O₃, the sesquioxides in plain r²SCAN are bound too weakly by 0.4 eV for each Pr, 0.25 for Nd and 0.1 for Sm, and too strongly by up to 0.1 for Tb to Er and 0.2 for Tm. Gd's and Lu's, with 4f in the valence, are 0.15 and 0.2 too weak on that scale. The steps are smaller in alloys. A frozen 4f shell overstates the lanthanides' contraction. In our r²SCAN tests against measured cells, insulators' volumes were typically 2% too large with Pr or Nd and 1 to 2% too small with Dy to Tm, against 0.5% too large with Y, La or Lu. Tm's empty 4f level may really lie below the conduction band, and narrow the gap."]}, "run_times": {"this_property": ["Our DFT code, r²SCAN single point, 9 runs: from 7 s (10 atoms, 5×5×5 k-mesh, light settings) to 15 s (20 atoms, 64 k-points, spin-polarised, light settings) on 4 vCPUs (AMD EPYC), summing to 94 s.", "Our DFT code, r²SCAN single point (20 atoms, 150 k-points, spin-polarised): 12 s on 16 vCPUs (AMD EPYC).", "Our DFT code, r²SCAN relaxation (10 atoms, 5×5×5 k-mesh, spin-polarised, 5 steps): 13 s on 4 vCPUs (AMD EPYC).", "Our DFT code, r²SCAN single point with band energies, 2 runs (20 atoms, 150 k-points, spin-polarised): 13 s (bands at 12 k-points) and 24 s (bands at 68 k-points) on 16 vCPUs (AMD EPYC).", "The learned potential PET-OMat, first guess at the structure, which DFT may not use (10 atoms): 9 s on 4 vCPUs (Intel Xeon).", "Our DFT code, r²SCAN single point, 9 runs: from 5 s (10 atoms, 5×5×5 k-mesh, light settings) to 17 s (20 atoms, 64 k-points, spin-polarised, light settings) on 4 vCPUs (AMD EPYC), summing to 1.8 min.", "Our DFT code, r²SCAN single point, 2 runs (spin-polarised): 13 s (20 atoms, 150 k-points) and 8.4 min (120 atoms, 40 k-points) on 16 vCPUs (AMD EPYC).", "Our DFT code, r²SCAN relaxation (10 atoms, 5×5×5 k-mesh, spin-polarised, 5 steps): 15 s on 4 vCPUs (AMD EPYC).", "Our DFT code, r²SCAN relaxation (120 atoms, 12 k-points, spin-polarised, 4 steps): 4.3 min on 16 vCPUs (AMD EPYC).", "Our DFT code, r²SCAN single point with band energies, 5 runs (spin-polarised): from 12 s (20 atoms, 150 k-points, bands at 12 k-points) to 31 min (120 atoms, 40 k-points, bands at 94 k-points) on 16 vCPUs (AMD EPYC), summing to 72 min.", "The learned potential PET-OMat, relaxations of the shaken end members, with the choice of their supercell (120 atoms): 49 s on 4 vCPUs (AMD EPYC).", "icet and the learned potential PET-OMat, search for a special quasirandom structure, and its relaxation to start DFT from (120 atoms): 26 s on 4 vCPUs (AMD EPYC).", "Our DFT code, HSE06 single point with band energies (120 atoms, 4 k-points, bands at 2 k-points, spin-polarised): 80 min on 32 vCPUs (Intel Xeon).", "Together these used 66 vCPU-hours.", "Its runs, timed or not, include those on its pure end members."]}}